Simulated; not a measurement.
{"material": "amorphous Ge₂₂S₇₈", "family": "infrared chalcogenide glasses", "design": {"base": "S", "second": "Ge", "second_percent": 22, "third": null, "third_percent": 0, "fourth": null, "fourth_percent": 0}, "nominal_atomic_percent": {"Ge": 22.0, "S": 78.0}, "method": "One cell of this glass, which learned potentials quenched from the melt and DFT then relaxed. One cell's values scatter about the glass's. The melts were cooled under a load, which was chosen to bring six trial glasses near their measured densities. So fast a quench leaves more disorder than a real glass has, and the composition may really crystallise or unmix. VASP then calculated the cells in r²SCAN+rVV10 at one k-point, without spin. A cell counts as relaxed if no force is over 0.15 eV/Å. A learned potential proposes how the ions follow a strain or a field, and directions in which it slides are pinned. That can leave one cell's modulus a fifth too high. The moduli are Voigt's averages, an upper bound. Neighbours are counted within 0.4 Å of the sum of their covalent radii but not across four-membered rings, and their means are over the atoms. The mean bond length averages each kind of bond's median. The formation energy is from the elements' crystals and molecules, whose runs had their own cutoff and k-meshes, with no correction. The electrons' responses are plain r²SCAN's. The spectrum is of independent electrons on a finer mesh, with the empty bands raised by HSE06's shift. Tauc's line is fitted where α is 100,000 to 400,000 per cm. The index is at 1550 nm, from that spectrum alone. The index leaves out the defects' absorption, below the Tauc gap or under 0.25 eV in r²SCAN. A nearly gapless cell's index can be a fifth from the others'.", "check_against_measurements": {"summary": "Against measurements on chalcogenide films and glasses, this method's mean error, and its root-mean-square error in a change, were: density 3% low and 4% (32 cases, and 1 with no value); Young's modulus 14% low and 20% (32 cases); index 7% high and 11% (18 cases); dielectric constant κ 4% high and 24% (8 cases, and 2 with no value); Tauc gap 22% low and 29% (27 cases). Over amorphous materials of all sorts, they were 1% high and 2% for 50 bond lengths, and 1% high and 13% for 53 coordination numbers. Between like materials the Tauc gap did no better than predicting no change. There were too few cases to judge dielectric constant κ. No formation energy or thermal conductivity was compared.", "properties": {"density": {"bar": "met", "least_change_taken_as_resolved": "10%"}, "Young's modulus": {"bar": "missed, with an error in a change of 20%, against a bar of 13% and 44% for predicting no change", "least_change_taken_as_resolved": "22%"}, "refractive index": {"bar": "missed, with an error in a change of 11%, against a bar of 3.5% and 22% for predicting no change", "least_change_taken_as_resolved": "13%"}, "mean bond length": {"bar": "missed, with an error in a change of 2.7% among films, against a bar of 2% and 22% for predicting no change", "least_change_taken_as_resolved": "4%"}, "mean coordination number": {"bar": "missed, with an error in a change of 13% (15% among films), against a bar of 10% and 69% for predicting no change", "least_change_taken_as_resolved": "17%"}}, "failed": {"Tauc gap, between like materials": "an error in a change of 29%, against a bar of 9% and 24% for predicting no change"}}, "atoms_in_the_cell": {"Ge": 22, "S": 78}, "density_g_per_cm3": 2.482, "youngs_modulus_gpa": 11.839, "mean_coordination": 2.44, "mean_bond_length_angstrom": 2.19, "formation_energy_ev_per_atom": -0.159, "static_dielectric_constant": 5.506, "refractive_index": 2.064, "tauc_gap_ev": 2.447, "bulk_modulus_gpa": 9.496, "shear_modulus_gpa": 4.581, "electronic_dielectric_constant": 4.333, "hse06_gap_between_levels_at_gamma_ev": 2.798, "failures": [], "structure_from_the_learned_potential": {"cubic_cell_side_angstrom": 14.023, "positions_angstrom": {"Ge": [[9.968, 6.048, 8.502], [2.525, 11.129, 2.282], [12.605, 7.199, 11.603], [0.422, 10.76, 13.604], [13.192, 1.63, 5.677], [1.806, 8.072, 12.369], [7.657, 1.01, 7.298], [5.587, 12.865, 1.782], [13.69, 0.556, 8.325], [1.995, 8.948, 6.317], [13.641, 12.948, 3.217], [9.54, 8.133, 10.912], [6.643, 5.001, 1.468], [4.738, 0.97, 9.069], [3.463, 2.853, 11.695], [8.1, 7.505, 1.576], [3.24, 5.708, 12.016], [7.822, 4.401, 6.579], [7.609, 13.743, 10.581], [13.095, 4.784, 3.88], [8.025, 10.767, 2.999], [5.107, 2.161, 0.63]], "S": [[3.107, 4.224, 6.167], [6.302, 1.505, 10.571], [12.867, 11.122, 4.283], [7.403, 9.578, 1.216], [13.099, 12.949, 10.922], [1.087, 1.062, 6.686], [7.35, 6.346, 13.848], [11.088, 4.402, 2.886], [2.353, 7.064, 10.457], [3.746, 9.678, 3.509], [7.165, 2.415, 13.793], [13.483, 11.372, 6.222], [4.979, 10.03, 6.421], [8.397, 13.357, 8.525], [13.311, 7.038, 4.077], [8.113, 5.513, 9.742], [6.443, 11.872, 11.219], [0.916, 9.777, 1.508], [4.557, 4.224, 1.301], [11.019, 5.722, 1.33], [12.907, 7.588, 5.992], [5.454, 1.356, 7.004], [13.923, 0.689, 11.6], [1.839, 13.023, 3.293], [1.775, 4.082, 12.433], [0.016, 7.078, 13.303], [4.598, 5.606, 5.835], [10.546, 6.696, 12.284], [6.954, 6.405, 3.163], [13.316, 1.937, 10.075], [3.448, 3.0, 4.516], [1.485, 11.151, 6.389], [0.252, 12.629, 9.268], [3.75, 1.213, 13.19], [0.539, 12.951, 0.003], [8.402, 0.361, 5.281], [2.385, 8.308, 4.169], [12.754, 0.95, 3.617], [10.57, 8.152, 8.926], [2.942, 2.145, 9.645], [8.627, 13.742, 1.632], [5.009, 4.491, 11.521], [0.879, 4.211, 2.604], [10.336, 7.553, 1.938], [6.306, 10.914, 7.655], [5.079, 0.9, 2.474], [12.334, 10.147, 13.055], [7.294, 12.905, 0.318], [7.488, 3.398, 4.587], [1.663, 2.61, 3.638], [10.219, 12.825, 12.497], [1.851, 10.252, 12.004], [4.507, 12.486, 11.081], [9.518, 5.861, 6.345], [13.179, 5.88, 9.83], [12.558, 9.436, 11.15], [9.992, 11.542, 10.919], [11.804, 0.69, 7.142], [7.972, 3.194, 1.485], [8.955, 10.038, 11.914], [7.505, 7.365, 10.4], [3.456, 7.239, 13.619], [4.135, 12.825, 9.103], [9.224, 10.51, 6.186], [11.566, 4.714, 9.423], [5.953, 5.427, 7.372], [8.904, 9.361, 4.497], [8.673, 2.872, 7.982], [9.327, 0.53, 11.794], [9.115, 2.159, 4.618], [12.83, 12.894, 1.097], [3.8, 8.767, 7.632], [8.004, 9.738, 7.633], [12.908, 3.844, 5.875], [6.248, 11.92, 3.706], [3.981, 11.75, 0.689], [9.7, 12.16, 2.4], [0.594, 7.394, 7.119]]}}, "structure_relaxed_by_dft": {"cubic_cell_side_angstrom": 13.996, "positions_angstrom": {"Ge": [[9.988, 6.008, 8.463], [2.496, 11.109, 2.281], [12.625, 7.166, 11.565], [0.408, 10.76, 13.601], [13.172, 1.63, 5.68], [1.835, 8.069, 12.356], [7.682, 0.987, 7.283], [5.558, 12.84, 1.773], [13.689, 0.52, 8.317], [1.98, 9.01, 6.322], [13.572, 12.932, 3.213], [9.544, 8.053, 10.885], [6.642, 4.983, 1.454], [4.734, 0.974, 9.019], [3.449, 2.826, 11.653], [8.102, 7.505, 1.576], [3.261, 5.693, 11.996], [7.808, 4.377, 6.569], [7.575, 13.698, 10.594], [13.051, 4.787, 3.896], [7.984, 10.746, 3.023], [5.091, 2.146, 0.622]], "S": [[3.102, 4.298, 6.152], [6.285, 1.507, 10.545], [12.82, 11.124, 4.315], [7.398, 9.582, 1.207], [13.037, 12.938, 10.924], [1.109, 1.013, 6.648], [7.393, 6.324, 13.813], [11.036, 4.399, 2.923], [2.408, 7.085, 10.434], [3.711, 9.679, 3.528], [7.153, 2.38, 13.754], [13.494, 11.413, 6.24], [5.01, 9.982, 6.372], [8.398, 13.311, 8.544], [13.288, 7.049, 4.061], [8.161, 5.432, 9.74], [6.387, 11.844, 11.183], [0.885, 9.748, 1.531], [4.541, 4.225, 1.28], [11.007, 5.704, 1.341], [12.847, 7.679, 5.944], [5.481, 1.337, 6.952], [13.875, 0.687, 11.597], [1.796, 13.036, 3.257], [1.762, 4.074, 12.371], [0.056, 7.041, 13.285], [4.597, 5.655, 5.863], [10.581, 6.611, 12.253], [6.929, 6.408, 3.147], [13.342, 1.936, 10.048], [3.411, 3.032, 4.505], [1.534, 11.229, 6.325], [0.226, 12.564, 9.281], [3.712, 1.194, 13.16], [0.501, 12.954, 0.021], [8.382, 0.368, 5.239], [2.322, 8.327, 4.186], [12.68, 0.962, 3.621], [10.564, 8.119, 8.888], [2.93, 2.154, 9.586], [8.592, 13.715, 1.647], [5.021, 4.447, 11.496], [0.802, 4.167, 2.574], [10.338, 7.542, 1.949], [6.309, 10.914, 7.602], [5.05, 0.905, 2.481], [12.314, 10.092, 13.039], [7.269, 12.87, 0.32], [7.451, 3.409, 4.567], [1.623, 2.613, 3.678], [10.165, 12.739, 12.501], [1.858, 10.255, 12.003], [4.463, 12.499, 11.026], [9.515, 5.833, 6.296], [13.197, 5.861, 9.772], [12.563, 9.412, 11.13], [9.946, 11.47, 10.867], [11.781, 0.713, 7.17], [7.96, 3.158, 1.473], [8.898, 9.973, 11.826], [7.512, 7.284, 10.363], [3.477, 7.22, 13.616], [4.113, 12.81, 9.032], [9.25, 10.436, 6.184], [11.593, 4.677, 9.392], [5.956, 5.412, 7.389], [8.849, 9.306, 4.501], [8.704, 2.843, 7.955], [9.341, 0.481, 11.782], [9.09, 2.176, 4.596], [12.752, 12.881, 1.089], [3.806, 8.761, 7.611], [8.009, 9.733, 7.642], [12.92, 3.853, 5.903], [6.216, 11.915, 3.723], [3.949, 11.723, 0.669], [9.664, 12.136, 2.43], [0.52, 7.52, 7.154]]}}, "run_times": ["melt and quench on a learned NEP in LAMMPS, and an anneal on PET-MAD-S 1.6, 6 runs (100 atoms): 896 to 1,545 s each on 4 vCPUs (AMD EPYC).", "r²SCAN+rVV10 relaxation in VASP, 6 runs (100 atoms): 343 to 1,668 s each on 16 vCPUs (AMD EPYC, Intel Xeon).", "r²SCAN response to a field in VASP, 4 runs (100 atoms): 1,206 to 2,224 s each on 16 vCPUs (AMD EPYC, Intel Xeon).", "r²SCAN+rVV10 force constants in VASP, 4 runs (100 atoms): 509 to 983 s each on 16 vCPUs (AMD EPYC).", "r²SCAN+rVV10 elastic constants in VASP, 5 runs (100 atoms): 798 to 992 s each on 16 vCPUs (AMD EPYC).", "HSE06 levels in VASP, 4 runs (100 atoms): 130 to 218 s each on 16 vCPUs (AMD EPYC, Intel Xeon).", "r²SCAN optical spectrum in VASP, 4 runs (100 atoms): 420 to 630 s each on 16 vCPUs (AMD EPYC, Intel Xeon).", "r²SCAN+rVV10 elastic constants in VASP, with no result: 1,996 s on 16 vCPUs (AMD EPYC)."]}